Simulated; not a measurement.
{"formula": "CaIr", "space_group": "P6_3/mmc", "property": "orbital make-up of the electronic states", "method": {"name": "r²SCAN, with Löwdin's projections of the states", "program": "our DFT code", "known_error": "In our tests on 61 crystals, our DFT code and VASP agreed within 0.05 eV on a centre and 1 point on a share nine times in ten, but another choice of orbitals often changes a share by 10 to 60% of itself, and typically moves a centre by 0.1 eV, or by 0.3 for an early metal's d and 0.7 for a metal's p."}, "notes": ["Our DFT code projects the states on free atoms' orbitals, made orthogonal by Löwdin's method, and our own script averages over energy, so counts and shares are approximate.", "A shell's centre is the mean energy of the middle 80% of its filled states, over all its element's atoms, and its marks are the means around their 10% and 90% points. Its count includes its share of the bonds, so a formally empty shell has one too.", "Energies are from the Fermi level, and states are counted down to −12 eV. A shell may have gaps between its marks, so its centre is a mean and needn't be a level. Weight in a distant band can pull a mark far out, and the centre too.", "Densities of states are of both spins, and are converged to about 5%, except beside narrow peaks and in dips. Those at the Fermi level are averaged over about 0.1 eV, so beside a steep edge they take in its tail.", "The rest of the states lies in shells that aren't named, such as most elements' outer s, or in no orbital, as between the atoms. Most metals' empty p shells aren't projected on, so their neighbours' counts and shares take in part of that weight.", "The empty d shell of Ca is projected on for the shares, and not for the counts.", "The d shell of Ca is wide enough to take in part of the neighbours' states, so its weight at the Fermi level can be too high.", "These states are calculated without spin–orbit coupling, which would split Ir 5d."], "values": {"filled_shells": {"Ir 5d": {"electrons_per_atom": 8.3, "centre_eV": -2.5, "lower_mark_eV": -4.6, "upper_mark_eV": -1.1}}, "states_at_the_fermi_level_per_eV_per_atom": 0.26, "mean_states_per_eV_per_atom_in_ranges_from_the_fermi_level": {"−1.5 to 0 eV": 0.82, "−0.3 to 0 eV": 0.27, "0 to 0.3 eV": 0.26, "0 to 1.5 eV": 0.52}, "shares_at_the_fermi_level_percent": {"Ir 5d": 56, "Ca 3d": 18, "the rest": 26}, "states_at_the_fermi_level_per_eV_per_atom_of_its_element": {"Ca 3d": 0.093, "Ir 5d": 0.29}}, "structure": {"cell": {"a": 4.832, "c": 4.792}, "sites": [["Ca", "2c", "1/3", "2/3", 0.25], ["Ir", "2a", 0, 0, 0]], "relaxed_in": "r²SCAN", "starting_structure": "a calculated one from the Alexandria database"}, "ground_state": {"method": "r²SCAN", "program": "our DFT code", "energy_above_hull_meV_per_atom": 17, "magnetic_order": "none"}, "notes_on_the_results": {"notes": ["Within 1.5 eV of the Fermi level the density of states, per eV and atom and averaged over about 0.1 eV, is highest (2.11) at the lower end of that range. Within 1.5 eV of the Fermi level it is lowest (0.26) at the Fermi level."]}, "run_times": {"this_property": ["Our DFT code, r²SCAN single point with density of states, 2 runs (4 atoms, 648 k-points, 3,584-point k-mesh for the density of states): 27 to 34 s each on 4 vCPUs (Intel Xeon).", "Of these, the runs added for the analysis of the shells (methods run: r²SCAN) used 2.3 vCPU-minutes.", "Of these, the runs added for the analysis of the Fermi level (methods run: r²SCAN) used 1.8 vCPU-minutes.", "A calculation may also rest on runs that weren't added for it."]}}